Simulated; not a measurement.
{"material": "amorphous Zr₀.₆Ca₀.₄O₁.₆ on InGaP₂", "family": "amorphous insulators on silicon, germanium and other cubic channels", "design": {"channel": "InGaP2", "host": "Zr", "guest": "Ca", "share": 0.4, "nitrogen": 0}, "what": "one periodic stack of amorphous Zr₀.₆Ca₀.₄O₁.₆ and InGaP₂(001), with two interfaces", "formula": "Ca20Ga24In24Zr30O92P40", "method": "A stack is periodic, with two abrupt interfaces on InGaP₂(001), and has no native oxide, interlayer, hydrogen or fixed charge. Both of the channel's faces end in Ga and In. The insulator has just enough extra anions to take the electrons of the faces' cut bonds. The channel is an unstrained, ordered cell of eight atoms, and not a random alloy. The insulator was melted and quenched between the faces by the learned potential PET-MAD, with every mass set to 25 u, under restraints that keep the channel whole, its back bonds free of anions, the anions apart and the film unpolarised. Then r²SCAN relaxed it for up to about eight steps at one k-point, with the channel's inner planes held, and lined up the two sides by the potentials at their atoms. The insulator's edges are medians over 6 cells of the glass alone, which PET-MAD quenched and r²SCAN relaxed. They are from PBE0 with 1/ε∞ of exact exchange, in one snapshot of PET-MAD's zero-point and 300 K vibrations. The channel's edges are HSE06's at r²SCAN's lattice, with the valence edge raised as spin–orbit coupling raises r²SCAN's. The code is our DFT code, but for the channel's lattice and spin–orbit shift and the glass's ε∞, which are VASP's.", "check_against_measurements": {"summary": "This method failed its check, against internal photoemission from one group on 12 channels and photoemission from seven groups on silicon. Between channels, a change in the insulator's conduction edge over the channel's valence edge was 0.68 eV off (root mean square), where 0.5 was allowed and predicting no change gives 0.70. A change of insulator was 0.69 eV off for electrons, against 0.64, and 0.87 for holes, against 0.92. Without silica, both were about twice as far off as predicting no change. Against internal photoemission, the conduction edges of insulators other than silica lay 0.5 eV too low on silicon, on average, and 0.5 eV too high on germanium. Barriers for holes were 0.7 eV too high on average, and Al₂O₃'s and HfO₂'s on silicon 0.9 to 2.3 eV too high. Nine of the alloy channels weren't compared, SiGe among them. The channel's gap, which the barrier for electrons subtracts, is unchecked, as are the density, the permittivity and the bonds.", "properties": {}}, "caveats": ["The potential feels no long-range field, and it sets where the ions near the interface end up, and so the interface's dipole. Melting eight pairs again in r²SCAN moved their mean barriers by up to 0.7 eV, and the standard errors leave that out.", "A stack has a gap if r²SCAN gives it over 0.3 eV at its one k-point. The others are averaged in, and the mean is unsound if they are the majority.", "By our own rule, a cell is partly crystallised if its cations' strongest Bragg peak is over half a perfect crystal's. Glassy ones have 0.15 to 0.4 of it, and some lie between.", "The hybrid's gaps of these glasses can miss those of real films by about 2 eV either way. Silica's is 9.9 eV against a measured 8.9 (Afanas'ev and Stesmans, 2000)."], "this_stack": {"electron_barrier_ev": 1.824, "hole_barrier_ev": 2.231, "r2scan_gap_at_one_k_point_ev": 2.088}, "mean_of_all_stacks": {"electron_barrier_ev": 1.69, "hole_barrier_ev": 2.365, "percent_with_a_gap": 100.0}, "partly_crystallised": false, "strongest_bragg_peak_of_the_cations": 0.242, "mean_atom_of_the_channel_faces": {"bonds_to_insulator_anions": 2.125, "bonds_to_insulator_cations": 0.0, "bonds_along_the_face": 0.0, "share_with_under_four_bonds": 0.0}, "largest_force_left_ev_angstrom": 0.479, "quench_ps": 14.1, "structure_from_learned_potential": {"lattice_angstrom": [[11.355, 0.0, 0.0], [0.0, 11.355, 0.0], [0.0, 0.0, 32.366]], "sites_fractional": [["Ga", 0.9998, 0.9749, 0.4358], ["In", 0.2778, 0.2619, 0.4409], ["Ga", 0.9811, 0.486, 0.4398], ["In", 0.2832, 0.7652, 0.4349], ["Ga", 0.4912, 0.0025, 0.4371], ["In", 0.7875, 0.2252, 0.4639], ["Ga", 0.506, 0.4644, 0.4245], ["In", 0.7838, 0.7595, 0.4465], ["P", 0.1138, 0.3663, 0.4001], ["P", 0.387, 0.1282, 0.3916], ["P", 0.1192, 0.8591, 0.393], ["P", 0.3915, 0.6172, 0.3917], ["P", 0.6367, 0.3404, 0.3938], ["P", 0.8897, 0.1242, 0.4009], ["P", 0.6179, 0.8656, 0.4014], ["P", 0.8849, 0.623, 0.3956], ["Ga", 0.9988, 0.247, 0.3529], ["In", 0.248, 0.9996, 0.3508], ["Ga", 0.9978, 0.7439, 0.3497], ["In", 0.2432, 0.4961, 0.3517], ["Ga", 0.5042, 0.2502, 0.3489], ["In", 0.7478, 0.0003, 0.3548], ["Ga", 0.5052, 0.75, 0.3511], ["In", 0.745, 0.4941, 0.3522], ["P", 0.1144, 0.125, 0.307], ["P", 0.3856, 0.375, 0.307], ["P", 0.1144, 0.625, 0.307], ["P", 0.3856, 0.875, 0.307], ["P", 0.6144, 0.125, 0.307], ["P", 0.8856, 0.375, 0.307], ["P", 0.6144, 0.625, 0.307], ["P", 0.8856, 0.875, 0.307], ["Ga", 0.0, 0.0, 0.2631], ["In", 0.25, 0.25, 0.2631], ["Ga", 0.0, 0.5, 0.2631], ["In", 0.25, 0.75, 0.2631], ["Ga", 0.5, 0.0, 0.2631], ["In", 0.75, 0.25, 0.2631], ["Ga", 0.5, 0.5, 0.2631], ["In", 0.75, 0.75, 0.2631], ["P", 0.1144, 0.375, 0.2193], ["P", 0.3856, 0.125, 0.2193], ["P", 0.1144, 0.875, 0.2193], ["P", 0.3856, 0.625, 0.2193], ["P", 0.6144, 0.375, 0.2193], ["P", 0.8856, 0.125, 0.2193], ["P", 0.6144, 0.875, 0.2193], ["P", 0.8856, 0.625, 0.2193], ["Ga", 0.0, 0.25, 0.1754], ["In", 0.25, 0.0, 0.1754], ["Ga", 0.0, 0.75, 0.1754], ["In", 0.25, 0.5, 0.1754], ["Ga", 0.5, 0.25, 0.1754], ["In", 0.75, 0.0, 0.1754], ["Ga", 0.5, 0.75, 0.1754], ["In", 0.75, 0.5, 0.1754], ["P", 0.1144, 0.125, 0.1316], ["P", 0.3856, 0.375, 0.1316], ["P", 0.1144, 0.625, 0.1316], ["P", 0.3856, 0.875, 0.1316], ["P", 0.6144, 0.125, 0.1316], ["P", 0.8856, 0.375, 0.1316], ["P", 0.6144, 0.625, 0.1316], ["P", 0.8856, 0.875, 0.1316], ["Ga", 0.9984, 0.0036, 0.0904], ["In", 0.2574, 0.2401, 0.0864], ["Ga", 0.9987, 0.4996, 0.0861], ["In", 0.2509, 0.7485, 0.0887], ["Ga", 0.4964, 0.0061, 0.0863], ["In", 0.7413, 0.2623, 0.0865], ["Ga", 0.504, 0.4989, 0.0893], ["In", 0.7535, 0.7492, 0.0847], ["P", 0.1145, 0.3653, 0.0448], ["P", 0.3868, 0.1199, 0.037], ["P", 0.1282, 0.8928, 0.0497], ["P", 0.3854, 0.6168, 0.0471], ["P", 0.6178, 0.3977, 0.0397], ["P", 0.8781, 0.1262, 0.0475], ["P", 0.6104, 0.8837, 0.0423], ["P", 0.8947, 0.6271, 0.037], ["Ga", 0.0119, 0.2204, 0.0044], ["In", 0.2474, 0.982, 0.9891], ["Ga", 0.0108, 0.7839, 0.0058], ["In", 0.2686, 0.474, 0.0042], ["Ga", 0.4939, 0.2718, 0.9994], ["In", 0.7618, 0.9957, 0.9996], ["Ga", 0.4887, 0.7491, 0.0052], ["In", 0.721, 0.5534, 0.9886], ["Zr", 0.8697, 0.3588, 0.6688], ["Ca", 0.7977, 0.1927, 0.5777], ["O", 0.1104, 0.1861, 0.8008], ["O", 0.5479, 0.2203, 0.8537], ["Ca", 0.99, 0.4031, 0.533], ["O", 0.8901, 0.871, 0.9816], ["Ca", 0.8077, 0.5523, 0.8719], ["O", 0.1994, 0.7363, 0.6574], ["O", 0.0083, 0.6255, 0.8719], ["Zr", 0.2675, 0.9997, 0.5091], ["O", 0.0831, 0.096, 0.9732], ["Zr", 0.0059, 0.502, 0.7396], ["O", 0.8172, 0.8625, 0.5513], ["O", 0.5702, 0.5421, 0.5447], ["O", 0.8687, 0.4012, 0.4713], ["O", 0.6656, 0.0517, 0.5907], ["Ca", 0.6843, 0.9906, 0.5242], ["O", 0.2005, 0.2523, 0.6383], ["O", 0.7319, 0.777, 0.7921], ["Zr", 0.0316, 0.0219, 0.7871], ["O", 0.179, 0.6581, 0.8109], ["Ca", 0.3683, 0.8436, 0.7783], ["O", 0.1702, 0.5944, 0.9692], ["O", 0.3572, 0.9217, 0.4602], ["O", 0.2809, 0.6978, 0.4936], ["Ca", 0.7977, 0.919, 0.6181], ["Ca", 0.8666, 0.8294, 0.7427], ["Zr", 0.3265, 0.5577, 0.7626], ["O", 0.3669, 0.0856, 0.812], ["Zr", 0.358, 0.6295, 0.6641], ["O", 0.4687, 0.2688, 0.6925], ["O", 0.4965, 0.4806, 0.7758], ["Zr", 0.5485, 0.0592, 0.8339], ["Zr", 0.0865, 0.1381, 0.6096], ["O", 0.3736, 0.9208, 0.557], ["Ca", 0.0125, 0.492, 0.9403], ["O", 0.4301, 0.8114, 0.6448], ["Zr", 0.1254, 0.205, 0.9166], ["O", 0.7119, 0.3044, 0.693], ["O", 0.5353, 0.7922, 0.7424], ["O", 0.2498, 0.5056, 0.6362], ["Ca", 0.2706, 0.3479, 0.6929], ["O", 0.8773, 0.1018, 0.7909], ["O", 0.9433, 0.036, 0.5877], ["O", 0.0772, 0.3598, 0.8806], ["O", 0.8471, 0.1112, 0.5136], ["O", 0.0248, 0.563, 0.5736], ["Zr", 0.1451, 0.6408, 0.5279], ["O", 0.181, 0.9975, 0.6395], ["O", 0.1771, 0.9337, 0.818], ["Zr", 0.2565, 0.8772, 0.6009], ["Zr", 0.6119, 0.6477, 0.7748], ["Ca", 0.4877, 0.2416, 0.5139], ["O", 0.9937, 0.4602, 0.8025], ["O", 0.924, 0.3492, 0.7281], ["O", 0.2372, 0.5687, 0.891], ["O", 0.1821, 0.477, 0.7396], ["O", 0.9372, 0.2332, 0.6321], ["Zr", 0.4525, 0.1244, 0.7352], ["Ca", 0.7434, 0.1603, 0.7417], ["O", 0.0981, 0.9967, 0.4824], ["Zr", 0.0837, 0.7799, 0.8442], ["O", 0.2717, 0.2014, 0.8738], ["Zr", 0.6516, 0.4898, 0.5999], ["O", 0.6548, 0.3195, 0.6009], ["O", 0.6834, 0.9744, 0.861], ["O", 0.4196, 0.6918, 0.9055], ["O", 0.7281, 0.7325, 0.8807], ["Ca", 0.541, 0.1836, 0.629], ["O", 0.6184, 0.2934, 0.7691], ["O", 0.3688, 0.9741, 0.7235], ["O", 0.3016, 0.1629, 0.4962], ["O", 0.3125, 0.7043, 0.7289], ["O", 0.5607, 0.0756, 0.4806], ["O", 0.9259, 0.6528, 0.729], ["Zr", 0.3933, 0.5777, 0.861], ["O", 0.0261, 0.0995, 0.8878], ["O", 0.9489, 0.8659, 0.8843], ["O", 0.4026, 0.2811, 0.5788], ["O", 0.0599, 0.5385, 0.4856], ["O", 0.8092, 0.4805, 0.939], ["O", 0.7137, 0.6931, 0.5988], ["O", 0.6584, 0.5648, 0.7226], ["Ca", 0.572, 0.8108, 0.9118], ["O", 0.2459, 0.4873, 0.5436], ["Ca", 0.5276, 0.7348, 0.5856], ["O", 0.7888, 0.6605, 0.5007], ["O", 0.1068, 0.8304, 0.9587], ["Zr", 0.2818, 0.0011, 0.8679], ["O", 0.2547, 0.0489, 0.9278], ["O", 0.3251, 0.2451, 0.7526], ["O", 0.5823, 0.558, 0.4624], ["O", 0.2132, 0.7182, 0.5813], ["O", 0.9962, 0.2976, 0.9542], ["O", 0.0167, 0.7724, 0.5328], ["O", 0.4448, 0.9423, 0.8691], ["Ca", 0.1936, 0.8945, 0.6991], ["Zr", 0.8638, 0.6828, 0.5621], ["Zr", 0.9684, 0.9507, 0.5309], ["O", 0.778, 0.4895, 0.644], ["O", 0.5033, 0.4472, 0.8714], ["Zr", 0.7953, 0.8502, 0.8452], ["O", 0.957, 0.8558, 0.8061], ["O", 0.8023, 0.4962, 0.557], ["O", 0.7675, 0.3421, 0.8573], ["O", 0.6714, 0.3151, 0.5035], ["Zr", 0.252, 0.7192, 0.9344], ["O", 0.4338, 0.6719, 0.8088], ["O", 0.7179, 0.8494, 0.6824], ["Ca", 0.7925, 0.6603, 0.6716], ["O", 0.2825, 0.4351, 0.8202], ["O", 0.5695, 0.0576, 0.6898], ["O", 0.8845, 0.9016, 0.468], ["O", 0.1509, 0.9814, 0.5596], ["Zr", 0.9734, 0.9667, 0.9339], ["O", 0.2104, 0.83, 0.8858], ["O", 0.5021, 0.5793, 0.6289], ["Zr", 0.2557, 0.3602, 0.5885], ["Zr", 0.6174, 0.3783, 0.8259], ["Ca", 0.7695, 0.2684, 0.9276], ["Zr", 0.7043, 0.494, 0.5018], ["Zr", 0.5717, 0.4007, 0.7202], ["O", 0.1128, 0.2614, 0.5642], ["O", 0.8256, 0.065, 0.9437], ["O", 0.6876, 0.5412, 0.8176], ["Zr", 0.2681, 0.2466, 0.8102], ["O", 0.4054, 0.3818, 0.4625], ["O", 0.0308, 0.9609, 0.7316], ["O", 0.0083, 0.4977, 0.6701], ["O", 0.363, 0.8199, 0.9742], ["O", 0.5866, 0.2397, 0.9545], ["Zr", 0.5455, 0.8831, 0.6911], ["O", 0.6048, 0.6885, 0.9711], ["O", 0.9402, 0.7295, 0.624], ["O", 0.3639, 0.3483, 0.9717], ["Ca", 0.4064, 0.5428, 0.5048], ["Zr", 0.0808, 0.6208, 0.6307], ["Ca", 0.9365, 0.2747, 0.8252], ["O", 0.4041, 0.5016, 0.7057], ["Zr", 0.1183, 0.5033, 0.844], ["Ca", 0.4427, 0.2876, 0.9092], ["O", 0.5821, 0.0563, 0.7736]]}, "structure_after_r2scan": {"lattice_angstrom": [[11.355, 0.0, 0.0], [0.0, 11.355, 0.0], [0.0, 0.0, 32.366]], "sites_fractional": [["Ga", 0.9931, 0.9715, 0.4335], ["In", 0.2774, 0.2702, 0.4416], ["Ga", 0.9729, 0.4927, 0.4393], ["In", 0.2813, 0.7725, 0.4372], ["Ga", 0.4884, 0.0088, 0.434], ["In", 0.7459, 0.1879, 0.46], ["Ga", 0.5013, 0.4736, 0.426], ["In", 0.7731, 0.7524, 0.4456], ["P", 0.1085, 0.3677, 0.4007], ["P", 0.3813, 0.1346, 0.3908], ["P", 0.1189, 0.8585, 0.3925], ["P", 0.3867, 0.6223, 0.3927], ["P", 0.6297, 0.3432, 0.3955], ["P", 0.8839, 0.1226, 0.4], ["P", 0.6126, 0.8646, 0.4005], ["P", 0.8806, 0.6256, 0.3936], ["Ga", 0.9971, 0.2468, 0.3531], ["In", 0.2469, 0.999, 0.3507], ["Ga", 0.9975, 0.7439, 0.3493], ["In", 0.2413, 0.495, 0.3527], ["Ga", 0.5034, 0.2515, 0.3488], ["In", 0.7466, 0.9972, 0.3543], ["Ga", 0.5026, 0.7491, 0.3509], ["In", 0.7433, 0.4917, 0.3525], ["P", 0.1144, 0.125, 0.307], ["P", 0.3856, 0.375, 0.307], ["P", 0.1144, 0.625, 0.307], ["P", 0.3856, 0.875, 0.307], ["P", 0.6144, 0.125, 0.307], ["P", 0.8856, 0.375, 0.307], ["P", 0.6144, 0.625, 0.307], ["P", 0.8856, 0.875, 0.307], ["Ga", 0.0, 0.0, 0.2631], ["In", 0.25, 0.25, 0.2631], ["Ga", 0.0, 0.5, 0.2631], ["In", 0.25, 0.75, 0.2631], ["Ga", 0.5, 0.0, 0.2631], ["In", 0.75, 0.25, 0.2631], ["Ga", 0.5, 0.5, 0.2631], ["In", 0.75, 0.75, 0.2631], ["P", 0.1144, 0.375, 0.2193], ["P", 0.3856, 0.125, 0.2193], ["P", 0.1144, 0.875, 0.2193], ["P", 0.3856, 0.625, 0.2193], ["P", 0.6144, 0.375, 0.2193], ["P", 0.8856, 0.125, 0.2193], ["P", 0.6144, 0.875, 0.2193], ["P", 0.8856, 0.625, 0.2193], ["Ga", 0.0, 0.25, 0.1754], ["In", 0.25, 0.0, 0.1754], ["Ga", 0.0, 0.75, 0.1754], ["In", 0.25, 0.5, 0.1754], ["Ga", 0.5, 0.25, 0.1754], ["In", 0.75, 0.0, 0.1754], ["Ga", 0.5, 0.75, 0.1754], ["In", 0.75, 0.5, 0.1754], ["P", 0.1144, 0.125, 0.1316], ["P", 0.3856, 0.375, 0.1316], ["P", 0.1144, 0.625, 0.1316], ["P", 0.3856, 0.875, 0.1316], ["P", 0.6144, 0.125, 0.1316], ["P", 0.8856, 0.375, 0.1316], ["P", 0.6144, 0.625, 0.1316], ["P", 0.8856, 0.875, 0.1316], ["Ga", 0.9999, 0.0041, 0.0891], ["In", 0.2552, 0.243, 0.0863], ["Ga", 0.9983, 0.5, 0.0859], ["In", 0.2473, 0.7524, 0.0884], ["Ga", 0.4966, 0.0058, 0.0868], ["In", 0.7409, 0.2633, 0.0867], ["Ga", 0.5008, 0.5017, 0.0886], ["In", 0.7518, 0.7514, 0.0847], ["P", 0.1153, 0.3687, 0.0434], ["P", 0.3912, 0.1252, 0.038], ["P", 0.134, 0.9004, 0.0469], ["P", 0.3799, 0.6193, 0.046], ["P", 0.618, 0.4007, 0.0397], ["P", 0.8801, 0.1313, 0.0465], ["P", 0.6089, 0.8853, 0.0415], ["P", 0.8938, 0.6303, 0.0372], ["Ga", 0.0131, 0.2265, 0.0021], ["In", 0.2612, 0.9995, 0.9867], ["Ga", 0.0089, 0.788, 0.0065], ["In", 0.2708, 0.4733, 0.0012], ["Ga", 0.4966, 0.2753, 0.9989], ["In", 0.7581, 0.0046, 0.9995], ["Ga", 0.4847, 0.7512, 0.0046], ["In", 0.7178, 0.5583, 0.9898], ["Zr", 0.8147, 0.3497, 0.6576], ["Ca", 0.7825, 0.1921, 0.569], ["O", 0.0982, 0.2022, 0.8023], ["O", 0.5519, 0.2151, 0.8505], ["Ca", 0.9828, 0.4081, 0.5296], ["O", 0.8907, 0.8824, 0.9847], ["Ca", 0.7666, 0.5689, 0.8749], ["O", 0.1506, 0.7072, 0.6676], ["O", 0.9743, 0.634, 0.8673], ["Zr", 0.2553, 0.0112, 0.5073], ["O", 0.0892, 0.1032, 0.9709], ["Zr", 0.9818, 0.4823, 0.7288], ["O", 0.7906, 0.8566, 0.5511], ["O", 0.5512, 0.4701, 0.5405], ["O", 0.8596, 0.4114, 0.4702], ["O", 0.6499, 0.0514, 0.5894], ["Ca", 0.6554, 0.9805, 0.5249], ["O", 0.1838, 0.2464, 0.634], ["O", 0.7436, 0.7655, 0.797], ["Zr", 0.0232, 0.0383, 0.7882], ["O", 0.126, 0.6915, 0.803], ["Ca", 0.316, 0.834, 0.7825], ["O", 0.1815, 0.5804, 0.9594], ["O", 0.3577, 0.9318, 0.4606], ["O", 0.2702, 0.7114, 0.4967], ["Ca", 0.7869, 0.9247, 0.6166], ["Ca", 0.9004, 0.7979, 0.7541], ["Zr", 0.3238, 0.5454, 0.7526], ["O", 0.3587, 0.1076, 0.8067], ["Zr", 0.3224, 0.6287, 0.6563], ["O", 0.4542, 0.2693, 0.6955], ["O", 0.4464, 0.4199, 0.7699], ["Zr", 0.5379, 0.063, 0.8244], ["Zr", 0.0648, 0.1411, 0.605], ["O", 0.359, 0.9346, 0.555], ["Ca", 0.0038, 0.5005, 0.9334], ["O", 0.3658, 0.8214, 0.644], ["Zr", 0.1236, 0.2173, 0.9137], ["O", 0.6815, 0.2657, 0.6875], ["O", 0.5175, 0.8394, 0.7607], ["O", 0.2148, 0.4969, 0.6321], ["Ca", 0.2595, 0.342, 0.6871], ["O", 0.8732, 0.1207, 0.7942], ["O", 0.924, 0.0327, 0.5839], ["O", 0.0624, 0.379, 0.8759], ["O", 0.8256, 0.0843, 0.5095], ["O", 0.0023, 0.569, 0.5703], ["Zr", 0.1316, 0.6476, 0.5289], ["O", 0.1495, 0.9946, 0.6366], ["O", 0.1678, 0.9471, 0.8186], ["Zr", 0.2377, 0.8884, 0.5973], ["Zr", 0.5892, 0.6846, 0.7826], ["Ca", 0.4835, 0.2709, 0.5196], ["O", 0.9779, 0.4582, 0.7926], ["O", 0.8925, 0.3341, 0.7166], ["O", 0.2111, 0.6128, 0.8771], ["O", 0.165, 0.4849, 0.7291], ["O", 0.915, 0.2344, 0.6247], ["Zr", 0.4163, 0.1221, 0.7327], ["Ca", 0.7523, 0.1918, 0.7451], ["O", 0.0873, 0.0014, 0.48], ["Zr", 0.0719, 0.7947, 0.8497], ["O", 0.2582, 0.2152, 0.8681], ["Zr", 0.62, 0.497, 0.5972], ["O", 0.6803, 0.3267, 0.6064], ["O", 0.6776, 0.9899, 0.8516], ["O", 0.4111, 0.678, 0.9022], ["O", 0.7035, 0.753, 0.8846], ["Ca", 0.5471, 0.1848, 0.6354], ["O", 0.6623, 0.355, 0.7672], ["O", 0.3256, 0.9627, 0.7289], ["O", 0.3038, 0.1726, 0.497], ["O", 0.341, 0.7079, 0.7192], ["O", 0.5786, 0.0883, 0.4722], ["O", 0.8955, 0.6307, 0.7239], ["Zr", 0.3798, 0.5678, 0.8556], ["O", 0.0417, 0.0936, 0.8873], ["O", 0.9347, 0.869, 0.8897], ["O", 0.3964, 0.2956, 0.5835], ["O", 0.055, 0.5502, 0.4838], ["O", 0.7982, 0.4857, 0.9385], ["O", 0.6877, 0.6675, 0.596], ["O", 0.6067, 0.5935, 0.7333], ["Ca", 0.5409, 0.8154, 0.9137], ["O", 0.2307, 0.493, 0.5425], ["Ca", 0.53, 0.785, 0.6039], ["O", 0.7773, 0.6541, 0.4997], ["O", 0.0969, 0.8171, 0.9572], ["Zr", 0.2726, 0.0215, 0.8649], ["O", 0.2777, 0.0808, 0.9271], ["O", 0.2722, 0.2286, 0.7444], ["O", 0.582, 0.5611, 0.4646], ["O", 0.1866, 0.724, 0.5869], ["O", 0.9956, 0.3047, 0.9516], ["O", 0.999, 0.7754, 0.5327], ["O", 0.4309, 0.9491, 0.8613], ["Ca", 0.1653, 0.8926, 0.6947], ["Zr", 0.844, 0.6808, 0.5595], ["Zr", 0.9492, 0.9504, 0.5272], ["O", 0.679, 0.4854, 0.6621], ["O", 0.4473, 0.4137, 0.867], ["Zr", 0.788, 0.8611, 0.8497], ["O", 0.9482, 0.8814, 0.8131], ["O", 0.7847, 0.4948, 0.5572], ["O", 0.747, 0.3681, 0.8567], ["O", 0.6817, 0.2944, 0.5071], ["Zr", 0.2484, 0.7234, 0.9309], ["O", 0.3993, 0.6571, 0.8005], ["O", 0.625, 0.8245, 0.6668], ["Ca", 0.7491, 0.6603, 0.673], ["O", 0.2502, 0.4574, 0.8122], ["O", 0.4967, 0.0347, 0.6837], ["O", 0.8828, 0.8891, 0.4645], ["O", 0.1351, 0.9952, 0.5564], ["Zr", 0.9747, 0.973, 0.9366], ["O", 0.2046, 0.8556, 0.8881], ["O", 0.4621, 0.6003, 0.6165], ["Zr", 0.239, 0.3614, 0.5866], ["Zr", 0.5947, 0.3805, 0.8246], ["Ca", 0.7617, 0.2773, 0.9271], ["Zr", 0.7049, 0.4773, 0.5002], ["Zr", 0.5664, 0.4067, 0.7154], ["O", 0.0981, 0.2647, 0.5598], ["O", 0.8283, 0.0728, 0.9434], ["O", 0.5959, 0.5629, 0.8314], ["Zr", 0.2565, 0.2674, 0.804], ["O", 0.3994, 0.3928, 0.4636], ["O", 0.0157, 0.9572, 0.7348], ["O", 0.9477, 0.4907, 0.6596], ["O", 0.3684, 0.8268, 0.969], ["O", 0.5869, 0.2323, 0.9545], ["Zr", 0.4754, 0.8655, 0.6986], ["O", 0.5971, 0.6869, 0.9705], ["O", 0.9044, 0.7312, 0.6236], ["O", 0.3667, 0.3451, 0.9705], ["Ca", 0.3989, 0.5536, 0.5076], ["Zr", 0.0426, 0.6187, 0.6304], ["Ca", 0.9223, 0.2916, 0.8268], ["O", 0.3937, 0.4982, 0.6952], ["Zr", 0.0885, 0.5257, 0.8349], ["Ca", 0.4331, 0.2579, 0.9094], ["O", 0.5696, 0.1072, 0.7655]]}, "definitions": "The barrier for holes is the channel's valence edge less the insulator's, and that for electrons is the insulator's conduction edge less the channel's. By our own rule, the glass's valence edge passes over one filled level for every 20 anions, which in oxides usually puts it 0.2 to 0.7 eV under the highest, and with nitrogen can put it further. Its conduction edge passes over up to as many empty levels that are spread over fewer than ten atoms.", "run_times": ["r²SCAN and HSE06 on the channel's crystal in our DFT code (8 atoms): 85 s on 16 vCPUs (Intel Xeon).", "melt, quench and vibrations of the glass with PET-MAD, 6 runs (104 atoms): 931 to 984 s each on 4 vCPUs (Intel Xeon).", "r²SCAN relaxation of the glass in our DFT code, 6 runs (104 atoms): 106 to 472 s each on 16 vCPUs (AMD EPYC, Intel Xeon).", "levels of the glass in our DFT code, once with HSE06 and twice with dielectric-dependent PBE0, 6 runs (104 atoms): 231 to 384 s each on 16 vCPUs (AMD EPYC).", "melt and quench of the insulator on the channel with PET-MAD, 10 runs (230 atoms): 669 to 1,223 s each on 16 vCPUs (AMD EPYC, Intel Xeon).", "r²SCAN relaxation of the stack in our DFT code, 10 runs (230 atoms): 146 to 464 s each on 16 vCPUs (AMD EPYC, Intel Xeon)."]}